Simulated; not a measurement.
{"material": "amorphous Zn₀.₆Ho₀.₄O₁.₂ on GaN", "family": "amorphous insulators on GaN and silicon carbide", "design": {"channel": "GaN", "host": "Zn", "guest": "Ho", "share": 0.4, "nitrogen": 0}, "what": "band alignment of amorphous Zn₀.₆Ho₀.₄O₁.₂ on GaN(0001)", "method": "The line-up is the mean of 10 stacks in r²SCAN, and the insulator's edges are the median of 6 vibrating cells in dielectric-dependent PBE0. All were quenched with the learned potential PET-MAD. The channel's edges are HSE06's, with spin–orbit coupling. The code is our DFT code, but for the channel's lattice and spin–orbit shift and the permittivity, which are VASP's. The interfaces are abrupt, with no interlayer. A stack has a gap if r²SCAN gives it over 0.3 eV at its one k-point. The others are averaged in, and the barriers are unsound if they are the majority. The optical permittivity is from r²SCAN in VASP.", "check_against_measurements": {"summary": "Barriers for holes were compared with 18 photoemission values from three groups, mostly of simple oxides on GaN. A change of insulator within one group's values was 0.63 eV off, against 1.03 eV for predicting no change, but among the metal oxides alone it was hardly better than predicting no change. Barriers for electrons failed the same check (1.6 eV off, no better than no change), and oxynitrides, the interface's own dipole and the other properties are unchecked.", "properties": {"barrier for holes": {"bar": "missed, with an error in a change of 0.63 eV, where 0.5 was allowed and predicting no change gives 1.03", "least_change_taken_as_resolved": "0.65 eV"}}, "failed": {"barrier for electrons": "an error in a change of 1.63 eV, against a bar of 0.50 and 1.60 for predicting no change"}}, "known_limit": "Against 12 measured cases on GaN and SiC, ten of this method's conduction edges were within about 0.8 eV, as often high as low. MgO's was about 3 eV too low, and that of an oxide of Al and Ti 1.5 eV too high. So a change in the barrier for electrons between insulators was no better than predicting none. Where our DFT code holds a lanthanide's 4f shell in the core, it uses pslibrary's PAW files with an added f projector. That projector was set by agreement with VASP, so a repeat in VASP isn't wholly independent.", "caveats": ["The learned potential treated Ho as Y. DFT has Ho with its 4f shell in the core, so the edges leave out any 4f levels.", "By our own rule, a cell is partly crystallised if its cations' strongest Bragg peak is over half a perfect crystal's. Glassy ones have 0.15 to 0.4 of it, and some lie between.", "The hybrid's gaps of these glasses can miss those of real films by about 2 eV either way. Silica's is 9.9 eV against a measured 8.9 (Afanas'ev and Stesmans, 2000), and MgO's barriers on GaN are 2.3 eV for holes and 0.1 for electrons, against a measured 1.2 and 2.8 (Supardan and colleagues, 2019)."], "against_photoemission": "This very pair wasn't compared. In the check's ZnO on GaN, the barrier for holes is 0.71 eV below one group's measured value. This design may miss by another amount.", "percent_of_stacks_with_a_gap": 100.0, "channel_gap_ev": 3.154, "values": {"electron_barrier_ev": 0.154, "hole_barrier_ev": 0.84, "insulator_gap_ev": 4.148, "density_g_cm3": 7.035, "optical_permittivity": 3.891}, "standard_errors_of_sampling": {"electron_barrier_ev": 0.063, "hole_barrier_ev": 0.07, "insulator_gap_ev": 0.07, "density_g_cm3": 0.074, "optical_permittivity": 0.048}, "partly_crystallised_but_counted_with_the_rest": {"stacks": "0 of 10", "cells_of_the_glass": "0 of 6"}, "definitions": "The barrier for holes is the channel's valence edge less the insulator's, and that for electrons is the insulator's conduction edge less the channel's. By our own rule, the glass's valence edge passes over one filled level for every 20 anions, which in oxides usually puts it 0.2 to 0.7 eV under the highest, and with nitrogen can put it further. Its conduction edge passes over up to as many empty levels that are spread over fewer than ten atoms.", "run_times": ["r²SCAN and HSE06 on the channel's crystal in our DFT code (4 atoms): 11 s on 16 vCPUs (Intel Xeon).", "melt, quench and vibrations of the glass with PET-MAD, 6 runs (121 atoms): 2,553 to 4,402 s each on 4 vCPUs (AMD EPYC).", "r²SCAN relaxation of the glass in our DFT code, 6 runs (121 atoms): 184 to 1,174 s each on 16 vCPUs (AMD EPYC, Intel Xeon).", "levels of the glass in our DFT code, once with HSE06 and twice with dielectric-dependent PBE0, 6 runs (121 atoms): 358 to 782 s each on 16 vCPUs (AMD EPYC, Intel Xeon).", "melt and quench of the insulator on the channel with PET-MAD, 10 runs (298 atoms): 1,143 to 1,943 s each on 16 vCPUs (AMD EPYC).", "r²SCAN relaxation of the stack in our DFT code, 10 runs (388 atoms): 489 to 1,181 s each on 16 vCPUs (AMD EPYC, Intel Xeon)."]}